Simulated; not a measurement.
{"formula": "Nb2RuPd6", "space_group": "C2/m", "property": "plasma frequency and Fermi velocity", "method": {"name": "r²SCAN", "program": "The DFT code and BoltzTraP2 26.3.1", "known_error": "In our tests on 28 metals, its plasma frequencies missed the measured ones by 13% in the median and were mostly too high, most of all in the magnets Fe and FeSn, at 1.7 and 2.6 times the measured."}, "notes": ["BoltzTraP2 interpolated the bands from 3248 irreducible k-points. The sums over the Fermi surface are at 300 K, without spin–orbit coupling. The plasma frequency is Drude's, unscreened. All electrons are taken to have one mean free path λ, which isn't calculated. Correlations that make electrons heavier are left out."], "values": {"plasma_frequency_eV": 3.34, "rms_fermi_velocity_1e5_m_per_s": 2.91, "resistivity_times_mean_free_path_1e-16_ohm_m2": 14.2, "lowest_plasma_frequency_eV": 3.08, "highest_plasma_frequency_eV": 3.55, "resistivity_times_mean_free_path_along_best_axis_1e-16_ohm_m2": 12.6, "resistivity_times_mean_free_path_along_worst_axis_1e-16_ohm_m2": 16.6}, "structure": {"cell": {"a": 12.023, "b": 3.841, "c": 6.263, "beta": 108.72}, "sites": [["Nb", "4i", 0.4429, 0, 0.6919], ["Ru", "2a", 0, 0, 0], ["Pd", "4i", 0.1057, 0, 0.662], ["Pd", "4i", 0.2204, 0, 0.335], ["Pd", "4i", 0.3342, 0, 1]], "relaxed_in": "r²SCAN", "starting_structure": "a calculated one from the Alexandria database"}, "ground_state": {"method": "r²SCAN", "program": "dft", "energy_above_hull_meV_per_atom": 76, "magnetic_order": "none"}, "notes_on_the_results": {"notes": ["The plasma frequency is 3.55 eV at 2° from [10−1], 3.37 along b and 3.08 at 25° from the normal to the ab plane, with a root mean square of 3.34. On their own k-mesh, these sums have 0.77 states per eV and atom at the Fermi level.", "The resistivity times λ is 12.6 × 10⁻¹⁶ Ω m² at 17° from a, 14.0 along b and 16.6 at 17° from the normal to the ab plane, with a harmonic mean of 14.2."]}, "run_times": {"this_property": ["r²SCAN single point with band energies, 10 runs (9 atoms, 360 k-points): from 13 s (bands at 1,083 k-points) to 40 s (bands at 320 k-points) on 16 vCPUs, summing to 4.1 min.", "BoltzTraP2, band interpolation and Boltzmann transport, 3 runs (9 atoms): from 4 s (5 bands, 164 irreducible k-points) to 10 s (6 bands, 1,171 irreducible k-points) on 4 vCPUs (AMD EPYC), summing to 19 s.", "BoltzTraP2, band interpolation and Boltzmann transport (9 atoms, 6 bands, 3,248 irreducible k-points): 24 s on 32 vCPUs (AMD EPYC).", "Together these used 80 vCPU-minutes."]}}